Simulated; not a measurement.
{"property": "XPS core-level shifts at a defect", "host": "bulk 2H-MoS₂", "formula": "MoS2", "space_group": "P6_3/mmc", "defect": "Ti on a site of Mo", "symbol": "Ti_Mo(-2)", "charge": -2, "series": ["Core-level shifts of the host's atoms around a guest on a site of Mo in bulk 2H-MoS₂"], "method": "Every value is calculated by DFT, and not measured, in the plane-wave PAW program VASP 6.6.1. The cell has 120 sites, on the measured lattice (Physical Review B 65, 0921051, 2002), with one mean-value k-point, a cutoff of 320 eV and the PAW files Mo_sv, S_GW and Ti_sv. The start is the lowest state of this charge in an earlier search of many sites, shapes and spins, in r²SCAN and HSE06. Its relaxation is in the meta-GGA r²SCAN, as a closed shell. That state's bonds, charges and core levels are used to choose at most three atoms, within 5.5 Å of the defect. On that structure, r²SCAN, the screened hybrid HSE06 and the GGA PBEsol give each one's binding energy as the difference of two total energies (ΔSCF), without and with a whole core hole. Its electron leaves the cell, the valence electrons relax, and the atoms and the other core electrons are held. The hole has no spin, and there is no spin–orbit coupling. Such an energy holds a constant of the PAW file, so only its shift is given, from a reference in the same supercell. Our own code aligns each cell with the perfect one by its far atoms' core levels, and takes out the potential of a charged defect's images, as Kumagai and Oba's point charges (Phys. Rev. B 89, 195205) in the crystal's calculated static permittivity. Bader charges are from critic2, with the smooth valence density summed in the whole density's basins, so they can differ from all-electron ones. The warm-ups start from neutral atoms' density, which in a charged cell draws a harmless warning from VASP's mixer (BRMIX).", "definitions": "A positive shift is to a higher binding energy. It's that between two peaks of one sample, with one Fermi level, in the limit of few defects. A defect that moves the Fermi level also moves all the peaks together, which isn't counted. A charged defect's own potential is counted, with no screening by free carriers or by a nearby defect of the other sign. The initial-state part is from the Kohn–Sham core level in the ground state, and the screening part is the rest, which is negative where the electrons screen the hole better than at the reference. The final state is the one that an SCF with a closed shell reached, and there are no satellites, widths or intensities. Few atoms lie beside a dilute defect, so a shift doesn't show that its peak could be seen. A small v is a vacancy.", "lab_check": "This method missed its lab check, whose mark was a mean miss of 25%. On 36 shifts of a host's atom with one or two known bonds changed, r²SCAN's mean miss was 0.63 eV, or 56% of the measured shifts' mean size (59% in HSE06 and 52% in PBEsol). Of the 34 that were measured at 0.3 eV or more, it gave 33 the right sign and 1 almost no shift, but it gave the smaller shift of Si–H in silicon the wrong sign. All are lines of O, C, Si, Ge or As, so no metal's line was checked, and none was measured at a lone defect in a bulk crystal. They are of the same bond at a surface, at an interface or in a film, where its strain, screening and charge differ. Our shift was too large in 13 of the 14 where our defect was charged (mostly O–H), and too small in 15 of the 22 where it was neutral. On 6 shifts between two forms of a guest, mostly in heavily doped or implanted samples, r²SCAN's mean miss was 2.55 eV (89%), with every sign right. Most of that miss is from two shifts in SiO₂ between forms of opposite charge, which it made about 2.5 times too large.", "known_error": "In our tests in r²SCAN, a cell about twice as large moved 35 shifts at 16 charged defects by a mean 0.02 eV (1.5% of their mean size) and at most 0.08, and 12 shifts at 6 neutral ones by a mean 0.04 eV (6%) and at most 0.15, at a deep defect in silicon. A cutoff of 600 eV with harder PAW files for the light elements moved 20 shifts by a mean 0.01 eV (0.7%). Like atoms' core levels in the perfect cells differ by up to 0.04 eV, and mostly by under 0.01, so a shift of under 0.1 eV means little. Searching 61 defects again, with three times the random moves, found a lower state at 7 of their 183 stable charges (4%).", "notes": ["Ti's own line isn't given, as this defect is the reference for Ti's other forms in this crystal.", "In our tests on a few gas molecules, the frozen core of this PAW file for S made S 2p shifts about 6% larger than all-electron ΔSCF's in PySCF.", "In our test on one pair of gas molecules, the frozen core of this PAW file for Mo made the Mo 3d shift 7% larger than all-electron ΔSCF's in PySCF."], "lines": [{"line": "S 2p", "atom": "S4", "which": "the S whose bonds the defect changes most, or one of several such, which is on or near a site of its own, 2.4 Å from the nearest part of the defect", "neighbours_in_r²SCAN": "1 Ti at 2.40 Å and 2 Mo at 2.41 Å", "Bader_charge_in_r²SCAN_e": -0.74, "against": "the line of S in the perfect crystal", "shift_eV": {"r²SCAN": -1.32, "HSE06": -1.37, "PBEsol": -1.27}, "agreement_between_methods": "The three methods agree on the sign. They span 0.10 eV, or 8% of their mean size.", "parts_in_r²SCAN_eV": {"initial_state": -1.35, "screening": 0.03}, "alignment_and_images_included_in_r²SCAN_eV": -0.55, "reference_sites_in_r²SCAN": [{"neighbours": "3 Mo at 2.40 Å", "Bader_charge_e": -0.62}]}, {"line": "Mo 3d", "atom": "Mo9", "which": "of the Mo at and around the defect, the one with the largest initial-state shift, which is on or near a site of its own, 3.2 Å from the nearest part of the defect", "neighbours_in_r²SCAN": "6 S at 2.39 to 2.41 Å", "Bader_charge_in_r²SCAN_e": 1.22, "against": "the line of Mo in the perfect crystal", "shift_eV": {"r²SCAN": -0.98, "HSE06": -1.02, "PBEsol": -0.93}, "agreement_between_methods": "The three methods agree on the sign. They span 0.09 eV, or 9% of their mean size.", "parts_in_r²SCAN_eV": {"initial_state": -0.96, "screening": -0.02}, "alignment_and_images_included_in_r²SCAN_eV": -0.52, "reference_sites_in_r²SCAN": [{"neighbours": "6 S at 2.40 Å", "Bader_charge_e": 1.24}]}], "structure_in_r²SCAN": {"shape": "One Ti lies on a 6-fold site of Mo, with 6 S at 2.40 to 2.41 Å.", "largest_force_eV_per_Å": 0.02, "triplet_above_the_closed_shell_at_this_structure_and_k_point_eV": 1.02, "nearest_and_most_shifted_atoms": {"columns": "atom, x, y and z (Å from the defect's middle), Bader charge (e), and initial-state shift (eV; Mo 3d and S 2p) from its own site in the perfect crystal, or for one of the defect's own atoms from its reference", "rows": ["Ti1 0.000 0.000 0.000 +1.59 –", "S2 1.590 -0.919 1.549 -0.74 -1.34", "S3 1.590 -0.919 -1.549 -0.74 -1.34", "S4 -1.591 -0.918 1.549 -0.74 -1.35", "S5 -1.590 -0.919 -1.550 -0.74 -1.35", "S6 0.000 1.840 -1.549 -0.74 -1.34", "S7 0.000 1.840 1.549 -0.74 -1.34", "Mo8 3.188 -0.005 0.000 +1.22 -0.96", "Mo9 -3.189 -0.005 0.000 +1.22 -0.96", "Mo10 -1.598 -2.761 0.000 +1.22 -0.96", "Mo11 1.597 -2.761 0.000 +1.22 -0.96", "Mo12 -1.593 2.765 0.000 +1.22 -0.96", "Mo13 1.592 2.767 0.000 +1.22 -0.96", "S14 0.000 -3.652 1.549 -0.65 -0.77", "S15 0.000 -3.653 -1.550 -0.65 -0.77", "S16 3.165 1.827 1.548 -0.65 -0.77"]}, "primitive_cell_Å": ["3.1690 0.0000 0.0000", "-1.5845 2.7444 0.0000", "0.0000 0.0000 12.3240"], "supercell_matrix": [[4, 0, 0], [0, -1, -1], [3, 5, 0]], "nearest_image_Å": 12.7}, "run_times": ["r²SCAN relaxation in VASP, with core levels and a triplet's single point (120 atoms): 471 s on 16 vCPUs (AMD EPYC).", "r²SCAN relaxation of the perfect cell in VASP, with core levels (120 atoms): 196 s on 16 vCPUs (AMD EPYC).", "r²SCAN single point in VASP, and its Bader charges in critic2, 2 runs (120 atoms): 137 to 219 s each on 16 vCPUs (AMD EPYC).", "r²SCAN single points without a core hole and with each, in VASP, from a semilocal warm-up, 3 runs (120 atoms): 333 to 534 s each on 16 vCPUs (AMD EPYC, Intel Xeon).", "HSE06 single point without a core hole, in VASP, from a semilocal warm-up, 2 runs (120 atoms): 871 to 1,398 s each on 16 vCPUs (AMD EPYC).", "HSE06 single point with a core hole, in VASP, from a semilocal warm-up, 4 runs (120 atoms): 717 to 1,079 s each on 16 vCPUs (AMD EPYC).", "PBEsol single points without a core hole and with each, in VASP, from a semilocal warm-up, 3 runs (120 atoms): 154 to 290 s each on 16 vCPUs (AMD EPYC).", "PBEsol single point without a core hole, in VASP, from a semilocal warm-up (120 atoms): 152 s on 16 vCPUs (AMD EPYC)."]}